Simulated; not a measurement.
{"formula": "Li2TaNbRu2Ge2", "space_group": "P-4m2", "property": "band gap", "method": {"name": "HSE06, without phonons or spin–orbit coupling, but for the values that name the coupling", "program": "dft", "known_error": "In our tests on 13 compounds of Ru, Rh or Os without moments, to which it gave under 2.3 eV, HSE06's gap was always wider than the measured one, by 0.35 eV on average."}, "notes": ["HSE06's band edges were sought on its k-mesh, at points where the ground state's bands lie at or near their edges, and where its own levels pointed to a narrower gap. So a place that symmetry doesn't fix is usually taken from those bands, and is only rough.", "The change that spin–orbit coupling makes to the gap is from HSE06 made self-consistent with it.", "Coordinates of k are in the reciprocal axes of the conventional cell."], "values": {"band_gap_eV": 1.03, "gap_type": "indirect", "valence_top_at": "R", "conduction_bottom_at": "M", "least_direct_gap_eV": 2.05, "least_direct_gap_at": "near k = (0.48, 0.44, 0.5)", "band_gap_with_spin_orbit_eV": 1.02, "least_direct_gap_with_spin_orbit_eV": 1.94}, "structure": {"cell": {"a": 4.3, "c": 6.081}, "sites": [["Li", "2g", 0, 0.5, 0.251], ["Ta", "1a", 0, 0, 0], ["Nb", "1c", 0.5, 0.5, 0.5], ["Ru", "2g", 0, 0.5, 0.7508], ["Ge", "1b", 0.5, 0.5, 0], ["Ge", "1d", 0, 0, 0.5]], "relaxed_in": "r²SCAN", "starting_structure": "a calculated one from the Open Quantum Materials Database"}, "ground_state": {"method": "r²SCAN", "program": "dft", "energy_above_hull_meV_per_atom": 0, "band_gap_eV": 0.64, "band_gap_with_spin_orbit_eV": 0.63, "magnetic_order": "none"}, "run_times": {"this_property": ["HSE06 single point with band energies, 2 runs (8 atoms): 8 s (32 k-points, bands at 1 k-point) and 62 s (245 k-points, bands at 9 k-points) on 16 vCPUs (Intel Xeon).", "HSE06+SOC single point with band energies (8 atoms, 32 k-points, bands at 1 k-point): 55 s on 16 vCPUs (Intel Xeon).", "Together these used 33 vCPU-minutes."]}}